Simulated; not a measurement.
{"formula": "Rb2SnSi3O9", "space_group": "P6_3/m", "property": "spin–orbit splittings at the band edges", "method": {"name": "r²SCAN with spin–orbit coupling", "program": "dft", "known_error": "In our tests on 11 semiconductors with no atom heavier than tellurium, r²SCAN's split-off energies were typically 5% under the measured ones (in Carrier and Wei, arXiv:cond-mat/0403409), while its gaps are usually too narrow, and its spin splittings have had only one test against measurement (Sakano et al., arXiv:1205.3005)."}, "notes": ["The bands, and so the gap, were made self-consistent with spin–orbit coupling, with no atom moved.", "The crystal has an inversion, which with time reversal keeps every level twofold, so no band's spins are split.", "The remaining notes are on the crystal's structure and ground state.", "The gap in r²SCAN is typically 20 to 30% too narrow, by our tests."], "structure": {"cell": {"a": 7.002, "c": 10.079}, "sites": [["Rb", "4f", "1/3", "2/3", 0.0595], ["Sn", "2b", 0, 0, 0], ["Si", "6h", 0.3834, 0.1369, 0.25], ["O", "6h", 0.4959, 0.4073, 0.25], ["O", "12i", 0.0322, 0.7769, 0.6141]], "relaxed_in": "r²SCAN", "starting_structure": "a measured one from the Crystallography Open Database"}, "values": {"r²SCAN_gap_without_the_coupling_eV": 4.86, "r²SCAN_gap_with_the_coupling_eV": 4.86, "valence_top_at": "M", "conduction_bottom_at": "Γ", "valence_spin_splitting_meV": 0, "valence_spin_splitting_coefficient_α_eV_Å": 0, "conduction_spin_splitting_meV": 0, "conduction_spin_splitting_coefficient_α_eV_Å": 0}, "ground_state": {"method": "r²SCAN", "program": "dft", "energy_above_hull_meV_per_atom": 0, "magnetic_order": "none"}, "notes_on_the_results": {"notes": ["Without the coupling, neither edge is a threefold level that lies clear of the other bands, so no split-off energy is given."]}, "run_times": {"this_property": ["r²SCAN+SOC single point with band energies (30 atoms, 48 k-points, with a search for the band edges over many further k-points): 24 s on 16 vCPUs (AMD EPYC)."]}}